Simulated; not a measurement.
{"formula": "C10H10N4OS", "space_group": "P-1", "property": "spin–orbit splittings at the band edges", "method": {"name": "r²SCAN with spin–orbit coupling", "program": "dft", "known_error": "In our tests on 11 semiconductors with no atom heavier than tellurium, r²SCAN's split-off energies were typically 5% under the measured ones (in Carrier and Wei, arXiv:cond-mat/0403409), while its gaps are usually too narrow, and its spin splittings have had only one test against measurement (Sakano et al., arXiv:1205.3005)."}, "notes": ["The bands, and so the gap, were made self-consistent with spin–orbit coupling, with no atom moved.", "The crystal has an inversion, which with time reversal keeps every level twofold, so no band's spins are split.", "Coordinates of k are in the reciprocal axes of the conventional cell.", "The remaining notes are on the crystal's structure and ground state.", "In a crystal of molecules, the gap in r²SCAN+rVV10 was typically 35 to 45% narrower than by G₀W₀ in our tests."], "structure": {"cell": {"a": 5.702, "b": 7.647, "c": 12.485, "alpha": 81.31, "beta": 76.36, "gamma": 73.68}, "sites": [["C", "2i", 0.0009, 0.3227, 0.1519], ["C", "2i", 0.0424, 0.6083, 0.7452], ["C", "2i", 0.1437, 0.332, 0.3177], ["C", "2i", 0.17, 0.7666, 0.2122], ["C", "2i", 0.206, 0.7106, 0.1006], ["C", "2i", 0.2221, 0.1989, 0.113], ["C", "2i", 0.2551, 0.801, 0.3729], ["C", "2i", 0.2711, 0.4768, 0.7028], ["C", "2i", 0.3674, 0.2098, 0.279], ["C", "2i", 0.4069, 0.141, 0.1768], ["H", "2i", 0.0239, 0.7342, 0.0797], ["H", "2i", 0.1044, 0.0208, 0.5831], ["H", "2i", 0.1121, 0.383, 0.3979], ["H", "2i", 0.1439, 0.6319, 0.8964], ["H", "2i", 0.2566, 0.1426, 0.0344], ["H", "2i", 0.3046, 0.5665, 0.0972], ["H", "2i", 0.2709, 0.0207, 0.8088], ["H", "2i", 0.3038, 0.4455, 0.6176], ["H", "2i", 0.3159, 0.7909, 0.0401], ["H", "2i", 0.5114, 0.1646, 0.3275], ["O", "2i", 0.3821, 0.9824, 0.8632], ["N", "2i", 0.022, 0.8925, 0.3621], ["N", "2i", 0.0315, 0.1259, 0.7355], ["N", "2i", 0.3502, 0.7151, 0.2753], ["N", "2i", 0.4274, 0.4026, 0.7663], ["S", "2i", 0.3905, 0.8048, 0.4777]], "relaxed_in": "r²SCAN+rVV10", "starting_structure": "a measured one from the Crystallography Open Database"}, "values": {"r²SCAN_gap_without_the_coupling_eV": 2.38, "r²SCAN_gap_with_the_coupling_eV": 2.38, "valence_top_at": "Γ", "conduction_bottom_at": "near k = (−0.42, 0.17, 0.17)", "valence_spin_splitting_meV": 0, "valence_spin_splitting_coefficient_α_eV_Å": 0, "conduction_spin_splitting_meV": 0, "conduction_spin_splitting_coefficient_α_eV_Å": 0}, "ground_state": {"method": "r²SCAN+rVV10", "program": "dft", "energy_above_hull_meV_per_atom": 248, "magnetic_order": "none"}, "notes_on_the_results": {"notes": ["Without the coupling, neither edge is a threefold level that lies clear of the other bands, so no split-off energy is given."]}, "run_times": {"this_property": ["r²SCAN single point, 2 runs (52 atoms): 9 s (24 k-points) and 18 s (100 k-points) on 16 vCPUs (AMD EPYC).", "r²SCAN single point with band energies, 2 runs (52 atoms, 24 k-points): 10 s (bands at 23 k-points) and 26 s (bands at 110 k-points) on 16 vCPUs (AMD EPYC).", "r²SCAN+SOC single point with band energies (52 atoms, 24 k-points, with a search for the band edges over many further k-points): 29 s on 16 vCPUs (AMD EPYC).", "Together these used 25 vCPU-minutes."]}}